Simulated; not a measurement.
{"reaction": "[Ce(H₂O)₈]³⁺ + C₈H₄O₄²⁻ ⇌ [Ce(C₈H₄O₄)(H₂O)₈]⁺", "what": "Binding of C₈H₄O₄²⁻, to give Ce(III) with 1 × phthalate, at a net charge of +1", "ligand": {"name": "phthalate", "as_a_neutral_molecule": "C₈H₆O₄", "SMILES_without_its_movable_protons,_and_with_its_donors_numbered": "[O-:1]C(=[O:2])c1ccccc1C([O-:3])=[O:4]"}, "about": "An equilibrium in water at 25 °C and infinite dilution, of the sort that decides what wet etches, cleans and polishes dissolve and keep in solution. A complex here has one central atom, and is given in its lowest form found, with whatever number of bound waters that has. Ions and ligands are crossed to fill series, so many of these species would really precipitate, polymerise or react further, or form too slowly to be seen, and none of that is considered.", "series": ["Binding of C₈H₄O₄²⁻, to give M(III) with 1 × phthalate, at a net charge of +1", "Binding of L, with a charge of −2, to give Ce(III) with 1 × L, at a net charge of +1", "Binding of C₈H₄O₄²⁻, to give Ce(III) with n × phthalate, at a net charge of +3 − 2n"], "method": {"solvent": "There are two models of the water, both inside a continuum. The fuller one gives each solute 12 explicit outer waters, beyond any that are bound to its centre. The other has no outer waters. The continuum has no hydrogen bonds, and hydrates small or highly charged ions too weakly, so without outer waters a reaction that neutralises charge is often too favourable by many powers of ten.", "structures": "The learned potential OrbMol-v2, with a cheap continuum and corrections from DFT, searched the number of bound waters, the donors, the protons' places, the shape and the conformation. The lowest forms were then relaxed in B3LYP-D4 by PySCF, in C-PCM water with SMD's radii, with def2-SVP on H to F, def2-TZVP on heavier atoms (less the main groups' f functions), and diffuse functions on N, chalcogens and halogens. They were ranked by their free energy in ωB97M-V, the main method, less 8 kJ/mol for each bound water, which is our estimate of its gain from outer waters. The lowest was given outer waters, as were any close second and any likely form with one or two more bound waters, which may last only among outer ones. The lowest of those was then taken, by that method and the potential's vibrations, or by DFT's own where those were in doubt. It's used in every method. The model with no outer waters uses the form from which that cluster was begun, which needn't be its own lowest. Except under its clusters, a species is described below as it is with no outer waters.", "outer_waters": "The learned potential searched about 250 arrangements of the outer waters on that form, and B3LYP-D4 relaxed the whole of the likeliest cluster in which the solute keeps its protons and ligands. Its vibrations are from one-sided differences of DFT's forces, less the potential's estimate of their anharmonic error. A solute X has the chemical potential of X(H₂O)₁₂, less that of (H₂O)₁₂ at a twelfth of the liquid's concentration. One minimum so stands for the liquid's many arrangements. Bound waters may come off as it relaxes, which leaves more than 12 outer ones, and those further ones are subtracted at water's own chemical potential. The solute's conformation isn't searched again among the waters, so it may keep an inner hydrogen bond that they would really open. A free ligand, or an ion with only water's ligands, usually has the mean of two or three independent searches. Any CCSD(T) value with outer waters is ωB97M-V's, plus what CCSD(T) changes in the reaction without them, in which each proton is for this counted as H₃O⁺ less H₂O. There is none if a species has another form among the waters.", "free_energies": "All methods share the terms for nuclear motion: a rigid rotor with B3LYP-D4's unscaled harmonic vibrations, from differences of its forces, with Grimme's free-rotor entropy for modes under about 100 cm⁻¹. Small imaginary wavenumbers, which waters' nearly free turns often give, count as real. The terms include the spin's multiplicity and the symmetry number, which for a complex and its clusters is that of its donors on the nearest ideal polyhedron, halved if it's chiral and its ligand isn't. A linear complex has the whole molecule's, if that is larger. Other forms, conformers and orbital degeneracy aren't counted. Solutes are at 1 mol/L, and water is the pure liquid.", "stand_ins": "So it searched again, with a closed-shell element standing in for the centre, for the forms and outer waters of [Ce(H₂O)₈]³⁺, and for the forms and outer waters of [Ce(C₈H₄O₄)(H₂O)₈]⁺. DFT relaxed both results with the real element, and the second was taken if it was clearly lower or a new form.", "energies": "Final energies are single points by PySCF, in the def2-TZVPD basis with density fitting, in SMD's continuum of water at 25 °C, with SMD18's radii for Br and I and at least 2 Å for each metal. Elements past Kr have def2's scalar-relativistic core potentials, and there is no other relativity, no spin–orbit coupling and no counterpoise correction. The second continuum is C-PCM, with 1.2 times the van der Waals radii (1.32 Å for H, and at least 2.4 Å for metals) and no surface tensions. The values in a vacuum are on the same structures. There most ions with two or more negative charges don't bind their last electrons, which only the basis holds in. Ce has def2-TZVP, with no diffuse functions. Open shells are unrestricted. Several fillings of the centre's open shell were tried where its levels lie close. ", "water": "With outer waters, a water molecule's chemical potential is the step from (H₂O)₁₂ to (H₂O)₁₃, by the means of about 16 searches of each. Without them, it's that of one molecule in the continuum, at 55.34 mol/L.", "properties": "Charges, spins and Wiberg's bond orders are of ωB97M-V's orbitals in SMD, in intrinsic atomic orbitals that are built on the free atoms' Hartree–Fock orbitals. The frontier levels are that calculation's too, where the lowest empty one is often a diffuse state, and the dipole is about the centre of mass.", "tests": "Of 464 species that were searched again with twice the starts, 13 came out over 14 kJ/mol lower with outer waters, which is 2.5 powers of ten in a constant, and 13 as much higher. The largest fall was 25 kJ/mol. Of 925 searches of outer waters on ions that had several, 1 ended over 25 kJ/mol above their middle one, or the lower of two. Such a stray is left out, but wouldn't be noticed in a complex with a ligand, which nearly always has only one. In 189 reactions with no outer waters, ωB97M-V/def2-QZVPPD was 2.9 kJ/mol from the main method on average (4.2% of their free energies' mean size). In 189 reactions with no outer waters, ωB97M-V by Psi4 was 0.9 kJ/mol from the main method on average (1.3% of their free energies' mean size).", "runs": "The runs below include those on rival forms, whose warnings needn't apply to the forms that are used."}, "results": [{"model": "with 12 outer waters", "equation": "[Ce(H₂O)₈]³⁺ + C₈H₄O₄²⁻ ⇌ [Ce(C₈H₄O₄)(H₂O)₈]⁺", "known_error": "Against 553 binding constants that were measured, or follow from measured constants, ωB97M-V's values with 12 outer waters were 2.5 powers of ten off on average (50% of their mean size), with a mean error of +1.8. The other methods' average misses were: PBE0-D3(BJ) 3.3, r²SCAN-D4 2.9, CCSD(T) 2.5 (on 131). Between like-charged cases that differ only in the ion or the ligand, the 2741 changes were off by 67% of their measured mean size, and 92% of the 1754 of a power of ten or more had the right sign. Within one oxidation state, the 2708 changes were off by 67% of their measured mean size, and 92% of the 1736 of a power of ten or more had the right sign. The check of ωB97M-V, whose marks were 2 powers of ten, 50% and 85%, was missed. For the 172 with a ligand that we class, like this one, as binding by two donors, the mean error was +2.3, with a standard deviation of 1.8. For the 22 with this case's charges, the mean error was +1.6, with a standard deviation of 1.7. For the 12 with this ion, the mean error was +1.8, with a standard deviation of 2.0. For the 5 with this ligand, the mean error was +2.2, with a standard deviation of 1.7.", "scatter": "Independent searches of one solute's outer waters scatter by about 6 kJ/mol, which here is a standard deviation of about 1.4 in the value.", "log₁₀ K of binding": {"ωB97M-V": 7.5, "PBE0-D3(BJ)": 6.1, "r²SCAN-D4": 7.6}, "agreement": "The 3 methods agree in sign, and span 1.5, or 20% of ωB97M-V's value. They share the structures and the model of the water, whose errors aren't in that spread."}, {"model": "with no outer waters", "equation": "[Ce(H₂O)₈]³⁺ + C₈H₄O₄²⁻ ⇌ [Ce(C₈H₄O₄)(H₂O)₈]⁺", "known_error": "Against 553 binding constants that were measured, or follow from measured constants, ωB97M-V's values with no outer waters were 9.3 powers of ten off on average (185% of their mean size), with a mean error of +9.3. The other methods' average misses were: PBE0-D3(BJ) 10.0, r²SCAN-D4 10.1, LC-ωPBE-D3(BJ) 10.4, CCSD(T) 9.1 (on 188). Between like-charged cases that differ only in the ion or the ligand, the 2741 changes were off by 121% of their measured mean size, and 93% of the 1754 of a power of ten or more had the right sign. Within one oxidation state, the 2708 changes were off by 120% of their measured mean size, and 93% of the 1736 of a power of ten or more had the right sign. The check of ωB97M-V, whose marks were 2 powers of ten, 50% and 85%, was missed. For the 172 with a ligand that we class, like this one, as binding by two donors, the mean error was +9.8, with a standard deviation of 4.6. For the 22 with this case's charges, the mean error was +14.4, with a standard deviation of 6.3. For the 12 with this ion, the mean error was +8.8, with a standard deviation of 4.4. For the 5 with this ligand, the mean error was +10.5, with a standard deviation of 3.6.", "log₁₀ K of binding": {"ωB97M-V": 12.2, "PBE0-D3(BJ)": 12.2, "r²SCAN-D4": 14.2, "LC-ωPBE-D3(BJ)": 10.4}, "agreement": "The 4 methods agree in sign, and span 3.8, or 31% of ωB97M-V's value. They share the structures and the model of the water, whose errors aren't in that spread.", "in_another_continuum": {"ωB97M-V in C-PCM": 25.5}}], "free_energy's_parts_kJ_per_mol": {"ωB97M-V energy in a vacuum": -2385.1, "ωB97M-V SMD solvation": 2227.9, "B3LYP-D4 nuclear motion, with spin and symmetry": 87.7, "total with no outer waters": -69.5, "ωB97M-V change to the model with outer waters": 26.5, "total with 12 outer waters": -43.0}, "species": [{"species": "[Ce(H₂O)₈]³⁺", "spin": "doublet", "spins_tried": ["doublet"], "ωB97M-V_⟨S²⟩": 0.75, "coordination_number": 8, "shape": "square antiprismatic", "bonds_to_the_centre": [{"donor": "H₂O", "B3LYP-D4_lengths_Å": [2.553, 2.557, 2.558, 2.562, 2.57, 2.571, 2.587, 2.587], "ωB97M-V_bond_orders": [0.32, 0.32, 0.32, 0.32, 0.31, 0.31, 0.3, 0.3]}], "ωB97M-V_charges_e": {"Ce": 1.59, "H₂O, on average": 0.18}, "ωB97M-V_spin_on_the_centre": 1.0, "most_positive_proton": {"on": "O", "ωB97M-V_charge_e": 0.432, "B3LYP-D4_bond_length_Å": 0.971}, "ωB97M-V_levels_eV": {"highest filled": -9.406, "lowest empty": 0.148}, "ωB97M-V_dipole_D": 0.64, "ωB97M-V_SMD_solvation_energy_kJ_per_mol": -1853.2, "B3LYP-D4_zero_point_energy_kJ_per_mol": 493.0, "symmetry_number": 8, "searched": {"relaxations by the learned potential": 528, "constitutions ranked by DFT": 22, "forms that DFT began to relax": 13}, "other_forms": [{"form": "[Ce(H₂O)₉]³⁺", "spin": "doublet", "shape": "tricapped trigonal prismatic", "donors": {"H₂O": 9}, "free_energy_above_it_with_no_outer_waters_kJ_per_mol": {"ωB97M-V": -2.5, "PBE0-D3(BJ)": 3.0, "r²SCAN-D4": -5.6, "LC-ωPBE-D3(BJ)": 4.5}}, {"form": "[Ce(H₂O)₇]³⁺", "spin": "doublet", "shape": "capped octahedral", "donors": {"H₂O": 7}, "free_energy_above_it_with_no_outer_waters_kJ_per_mol": {"ωB97M-V": 10.2, "PBE0-D3(BJ)": 6.1, "r²SCAN-D4": 14.4, "LC-ωPBE-D3(BJ)": 4.2}}], "forms_compared_with_outer_waters": {"about": "Each is from its own search, and as DFT left it. ", "forms": [{"form": "[Ce(H₂O)₈]³⁺", "spin": "doublet", "shape": "square antiprismatic", "donors": {"H₂O": 8}}, {"form": "[Ce(H₂O)₉]³⁺", "spin": "doublet", "shape": "capped square antiprismatic", "donors": {"H₂O": 9}}]}, "its_clusters_with_outer_waters": [{"hydrogen_bonds_given_to_the_outer_waters": 15, "hydrogen_bonds_taken_from_them": 6, "ωB97M-V_charge_on_them_e": 0.63, "B3LYP-D4_bonds_to_the_centre_Å": {"H₂O": [2.527, 2.54, 2.597, 2.598, 2.6, 2.601, 2.615, 2.618]}, "ωB97M-V_chemical_potential_less_that_with_no_outer_waters_kJ_per_mol": -4.1}, {"hydrogen_bonds_given_to_the_outer_waters": 15, "hydrogen_bonds_taken_from_them": 2, "ωB97M-V_charge_on_them_e": 0.85, "B3LYP-D4_bonds_to_the_centre_Å": {"H₂O": [2.527, 2.531, 2.538, 2.554, 2.568, 2.568, 2.625, 2.665]}, "ωB97M-V_chemical_potential_less_that_with_no_outer_waters_kJ_per_mol": -20.2}]}, {"species": "C₈H₄O₄²⁻", "spin": "singlet", "ωB97M-V_most_negative_donor's_charge_e": -0.77, "ωB97M-V_levels_eV": {"highest filled": -8.774, "lowest empty": 1.105}, "ωB97M-V_dipole_D": 17.43, "ωB97M-V_SMD_solvation_energy_kJ_per_mol": -867.9, "B3LYP-D4_zero_point_energy_kJ_per_mol": 273.7, "symmetry_number": 2, "searched": {"relaxations by the learned potential": 176, "constitutions ranked by DFT": 1, "forms that DFT began to relax": 1}, "its_clusters_with_outer_waters": [{"hydrogen_bonds_given_to_the_outer_waters": 0, "hydrogen_bonds_taken_from_them": 8, "ωB97M-V_charge_on_them_e": -0.6, "ωB97M-V_chemical_potential_less_that_with_no_outer_waters_kJ_per_mol": -38.0}, {"hydrogen_bonds_given_to_the_outer_waters": 0, "hydrogen_bonds_taken_from_them": 8, "ωB97M-V_charge_on_them_e": -0.59, "ωB97M-V_chemical_potential_less_that_with_no_outer_waters_kJ_per_mol": -31.3}, {"hydrogen_bonds_given_to_the_outer_waters": 0, "hydrogen_bonds_taken_from_them": 9, "ωB97M-V_charge_on_them_e": -0.59, "ωB97M-V_chemical_potential_less_that_with_no_outer_waters_kJ_per_mol": -35.0}]}, {"species": "[Ce(C₈H₄O₄)(H₂O)₈]⁺", "spin": "doublet", "spins_tried": ["doublet"], "ωB97M-V_⟨S²⟩": 0.75, "coordination_number": 9, "shape": "tricapped trigonal prismatic", "bonds_to_the_centre": [{"donor": "carboxyl O of C₈H₄O₄", "B3LYP-D4_lengths_Å": [2.439], "ωB97M-V_bond_orders": [0.43]}, {"donor": "H₂O", "B3LYP-D4_lengths_Å": [2.587, 2.6, 2.613, 2.616, 2.619, 2.621, 2.631, 2.688], "ωB97M-V_bond_orders": [0.31, 0.29, 0.29, 0.28, 0.29, 0.28, 0.27, 0.25]}], "ωB97M-V_charges_e": {"Ce": 1.45, "C₈H₄O₄": -1.41, "H₂O, on average": 0.12}, "ωB97M-V_spin_on_the_centre": 1.01, "most_positive_proton": {"on": "O", "ωB97M-V_charge_e": 0.427, "B3LYP-D4_bond_length_Å": 0.97}, "ωB97M-V_levels_eV": {"highest filled": -8.936, "lowest empty": 0.33}, "ωB97M-V_dipole_D": 24.18, "ωB97M-V_SMD_solvation_energy_kJ_per_mol": -493.2, "B3LYP-D4_zero_point_energy_kJ_per_mol": 790.1, "symmetry_number": 1, "searched": {"relaxations by the learned potential": 620, "constitutions ranked by DFT": 89, "forms that DFT began to relax": 27}, "other_forms": [{"form": "[Ce(C₈H₄O₄)(H₂O)₆]⁺", "spin": "doublet", "shape": "square antiprismatic", "donors": {"carboxyl O of C₈H₄O₄": 2, "H₂O": 6}, "free_energy_above_it_with_no_outer_waters_kJ_per_mol": {"ωB97M-V": -14.8, "PBE0-D3(BJ)": -16.7, "r²SCAN-D4": -7.4, "LC-ωPBE-D3(BJ)": -23.1}}, {"form": "[Ce(C₈H₄O₄)(H₂O)₇]⁺", "spin": "doublet", "shape": "square antiprismatic", "donors": {"carboxyl O of C₈H₄O₄": 1, "H₂O": 7}, "free_energy_above_it_with_no_outer_waters_kJ_per_mol": {"ωB97M-V": -2.5, "PBE0-D3(BJ)": -9.5, "r²SCAN-D4": -0.3, "LC-ωPBE-D3(BJ)": -11.2}}], "B3LYP-D4_harmonic_wavenumbers_cm⁻¹": "35 50 50 66 70 76 84 89 94 100 105 107 110 113 126 129 136 143 154 158 164 174 183 186 190 192 202 204 212 217 226 232 232 240 247 259 286 296 300 322 336 349 356 369 371 375 394 402 408 420 426 443 446 475 510 515 524 562 593 661 694 734 745 783 791 802 824 841 853 909 916 921 996 1033 1061 1101 1158 1164 1187 1279 1356 1417 1436 1472 1509 1543 1556 1557 1564 1568 1570 1590 1601 1610 1619 1625 1655 3173 3182 3190 3200 3209 3215 3360 3425 3743 3758 3759 3759 3808 3814 3814 3816 3830 3838 3838 3840", "B3LYP-D4_atoms_Å": "Ce 0.000 0.000 0.000; O 1.508 1.579 1.088; C 1.933 1.774 2.272; O 2.312 0.851 3.038; C 1.962 3.196 2.759; C 2.835 3.555 3.797; C 2.902 4.871 4.254; C 2.081 5.846 3.678; C 1.201 5.500 2.649; C 1.132 4.181 2.182; C 0.128 3.868 1.091; O 0.409 4.206 -0.087; O -0.965 3.332 1.448; H 3.476 2.788 4.236; H 3.594 5.137 5.056; H 2.123 6.880 4.030; H 0.553 6.261 2.206; O -1.210 -0.527 -2.259; O 0.269 -2.536 -0.605; O 2.238 -0.511 -1.221; O 0.633 1.947 -1.622; O -1.086 0.753 2.341; O 1.130 -1.286 1.940; O -2.122 -1.365 0.745; O -2.010 1.643 -0.347; H -1.511 0.244 -2.765; H -0.723 -1.077 -2.893; H 0.455 -2.716 -1.540; H -0.538 -3.037 -0.406; H 2.799 0.273 -1.330; H 2.805 -1.175 -0.796; H 0.051 2.003 -2.395; H 0.518 2.806 -1.144; H -0.540 0.528 3.109; H -1.032 1.734 2.250; H 1.672 -0.588 2.405; H 1.757 -1.964 1.647; H -2.501 -0.850 1.476; H -2.832 -1.449 0.089; H -1.735 2.390 0.253; H -2.828 1.294 0.038", "forms_compared_with_outer_waters": {"about": "Each is from its own search, and as DFT left it. Their free energies are by ωB97M-V and the learned potential's vibrations, and are unsure by about 10 kJ/mol. ", "forms": [{"form": "[Ce(C₈H₄O₄)(H₂O)₈]⁺", "spin": "doublet", "shape": "tricapped trigonal prismatic", "donors": {"carboxyl O of C₈H₄O₄": 1, "H₂O": 8}, "free_energy_kJ_per_mol": 0}, {"form": "[Ce(C₈H₄O₄)(H₂O)₆]⁺", "spin": "doublet", "shape": "square antiprismatic", "donors": {"carboxyl O of C₈H₄O₄": 2, "H₂O": 6}, "free_energy_kJ_per_mol": 16}]}, "its_clusters_with_outer_waters": [{"hydrogen_bonds_given_to_the_outer_waters": 11, "hydrogen_bonds_taken_from_them": 8, "ωB97M-V_charge_on_them_e": 0.18, "B3LYP-D4_bonds_to_the_centre_Å": {"carboxyl O of C₈H₄O₄": [2.47], "H₂O": [2.576, 2.583, 2.602, 2.61, 2.642, 2.665, 2.692, 2.724]}, "ωB97M-V_chemical_potential_less_that_with_no_outer_waters_kJ_per_mol": -20.4}], "the_first_cluster's_B3LYP-D4_atoms_Å": "Ce 0.000 0.000 0.000; O 1.609 1.623 0.936; C 2.176 1.834 2.052; O 2.581 0.923 2.821; C 2.346 3.269 2.464; C 3.354 3.624 3.373; C 3.545 4.956 3.743; C 2.715 5.949 3.211; C 1.704 5.607 2.310; C 1.511 4.272 1.934; C 0.380 3.964 0.981; O 0.550 4.273 -0.239; O -0.686 3.482 1.446; H 4.000 2.843 3.778; H 4.340 5.220 4.443; H 2.856 6.995 3.498; H 1.052 6.382 1.899; O -1.179 -0.537 -2.329; O 0.164 -2.490 -0.642; O 2.241 -0.488 -1.228; O 0.482 1.890 -1.693; O -0.811 0.895 2.441; O 1.400 -1.242 1.820; O -2.124 -1.352 0.800; O -2.061 1.729 -0.107; H -1.383 0.264 -2.868; H -0.471 -1.011 -2.827; H 0.477 -2.723 -1.531; H 0.062 -3.324 -0.129; H 2.861 0.285 -1.279; H 2.718 -1.198 -0.738; H -0.143 1.964 -2.446; H 0.475 2.765 -1.248; H -0.230 0.638 3.173; H -0.689 1.865 2.324; H 1.885 -0.497 2.275; H 2.103 -1.756 1.356; H -2.792 -0.772 1.226; H -2.571 -1.765 0.020; H -1.626 2.484 0.369; H -2.750 1.423 0.516; O -1.548 5.439 -1.562; H -1.153 5.873 -2.333; H -0.790 5.002 -1.099; O 3.338 -2.488 0.326; H 4.245 -2.448 0.662; H 3.112 -3.453 0.250; O -3.160 3.273 -2.148; H -2.641 4.098 -1.987; H -2.894 2.691 -1.399; O 3.150 4.188 -1.085; H 2.211 4.277 -0.786; H 3.189 4.652 -1.935; O -3.507 0.641 2.066; H -2.668 0.786 2.555; H -4.231 0.723 2.704; O 2.572 -5.081 0.250; H 2.550 -5.461 -0.641; H 1.628 -5.019 0.527; O -1.473 1.833 -3.645; H -2.168 2.422 -3.242; H -1.455 2.014 -4.596; O -0.046 -4.683 0.999; H -0.322 -4.087 1.747; H -0.761 -5.327 0.882; O -3.212 -2.182 -1.558; H -3.012 -3.092 -1.824; H -2.509 -1.628 -1.979; O 1.042 -1.826 -3.275; H 1.422 -1.823 -4.165; H 1.638 -1.280 -2.708; O -0.709 -2.746 2.750; H -1.345 -2.321 2.130; H 0.112 -2.226 2.585; O 3.986 1.579 -1.308; H 4.567 1.567 -2.083; H 3.652 2.510 -1.250"}], "run_times": ["a search by a learned potential (OrbMol-v2, with a cheap continuum), with single points by B3LYP-D4 in C-PCM water in PySCF, 3 runs (3 to 31 atoms): 18 to 640 s each on 8 vCPUs (AMD EPYC).", "relaxation of the likeliest forms by B3LYP-D4 in C-PCM water, in PySCF, 3 runs (28 to 31 atoms): 551 to 1,688 s each on 16 vCPUs (Intel Xeon).", "a search by a learned potential (OrbMol-v2, with a cheap continuum), with single points and forces by B3LYP-D4 in C-PCM water in PySCF (31 atoms): 680 s on 8 vCPUs (AMD EPYC).", "a search by a learned potential (OrbMol-v2, with a cheap continuum and a closed-shell stand-in for the centre), with single points by B3LYP-D4 in C-PCM water in PySCF (28 atoms): 506 s on 8 vCPUs (AMD EPYC).", "a search by a learned potential (OrbMol-v2, with a cheap continuum and a closed-shell stand-in for the centre), with single points and forces by B3LYP-D4 in C-PCM water in PySCF (28 atoms): 740 s on 8 vCPUs (AMD EPYC).", "relaxation of the likeliest forms by B3LYP-D4 in C-PCM water, in PySCF, 2 runs (16 to 19 atoms): 53 to 372 s each on 8 vCPUs (AMD EPYC).", "relaxation of the likeliest forms by B3LYP-D4 in C-PCM water, in PySCF (3 atoms): 17 s on 4 vCPUs (AMD EPYC).", "vibrations by B3LYP-D4 in C-PCM water, in PySCF (3 atoms): 5 s on 4 vCPUs (AMD EPYC).", "def2-TZVPD single points in PySCF, in four functionals in SMD water, and in ωB97M-V also in C-PCM and a vacuum, 5 runs (3 to 25 atoms): 11 to 1,155 s each on 4 vCPUs (AMD EPYC, Intel Xeon).", "def2-TZVPD single points in PySCF, in four functionals in SMD water, and in ωB97M-V also in C-PCM and a vacuum, 3 runs (28 atoms): 748 to 1,331 s each on 8 vCPUs (AMD EPYC, Intel Xeon).", "vibrations by B3LYP-D4 in C-PCM water, in PySCF, 10 runs (28 to 41 atoms): 1,016 to 2,350 s each on 32 vCPUs (AMD EPYC, Intel Xeon).", "vibrations by B3LYP-D4 in C-PCM water, in PySCF, 3 runs (16 to 25 atoms): 187 to 1,107 s each on 16 vCPUs (AMD EPYC).", "a search of outer waters by a learned potential (OrbMol-v2, with a cheap continuum), 9 runs (52 to 77 atoms): 767 to 2,712 s each on 32 vCPUs (AMD EPYC, Intel Xeon).", "relaxation with outer waters by B3LYP-D4 in C-PCM water, in PySCF, 12 runs (61 to 77 atoms): 1,302 to 3,820 s each on 32 vCPUs (AMD EPYC, Intel Xeon).", "a search of outer waters by a learned potential (OrbMol-v2, with a cheap continuum), with a closed-shell stand-in for the centre, 6 runs (61 to 77 atoms): 1,685 to 2,567 s each on 32 vCPUs (AMD EPYC, Intel Xeon).", "def2-TZVPD single points in PySCF, in three functionals in SMD water, 7 runs (52 to 64 atoms): 603 to 1,954 s each on 32 vCPUs (AMD EPYC, Intel Xeon).", "vibrations with outer waters by B3LYP-D4 in C-PCM water, in PySCF, 28 runs (52 to 77 atoms): 1,376 to 7,611 s each on 32 vCPUs (AMD EPYC, Intel Xeon).", "relaxation with outer waters by B3LYP-D4 in C-PCM water, in PySCF, 3 runs (52 atoms): 518 to 992 s each on 16 vCPUs (AMD EPYC).", "a search by a learned potential (OrbMol-v2, with a cheap continuum), with single points by B3LYP-D4 in C-PCM water in PySCF (41 atoms): 2,030 s on 16 vCPUs (AMD EPYC).", "relaxation of the likeliest forms by B3LYP-D4 in C-PCM water, in PySCF, 3 runs (38 to 41 atoms): 4,008 to 7,995 s each on 32 vCPUs (AMD EPYC, Intel Xeon).", "a search by a learned potential, with no result as it passed its time limit: 5,404 s on 16 vCPUs (AMD EPYC).", "a search by a learned potential (OrbMol-v2, with a cheap continuum), with single points and forces by B3LYP-D4 in C-PCM water in PySCF (41 atoms): 4,743 s on 32 vCPUs (AMD EPYC).", "a search by a learned potential (OrbMol-v2, with a cheap continuum and a closed-shell stand-in for the centre), with single points by B3LYP-D4 in C-PCM water in PySCF (41 atoms): 3,720 s on 16 vCPUs (Intel Xeon).", "a search by a learned potential (OrbMol-v2, with a cheap continuum and a closed-shell stand-in for the centre), with single points and forces by B3LYP-D4 in C-PCM water in PySCF (41 atoms): 3,896 s on 16 vCPUs (Intel Xeon).", "def2-TZVPD single points in PySCF, in four functionals in SMD water, and in ωB97M-V also in C-PCM and a vacuum, 9 runs (32 to 41 atoms): 1,438 to 3,607 s each on 16 vCPUs (AMD EPYC, Intel Xeon).", "def2-TZVPD single points in PySCF, in three functionals in SMD water, 2 runs (71 to 77 atoms): 1,918 to 2,422 s each on 60 vCPUs (Intel Xeon)."]}